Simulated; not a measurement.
{"formula": "SrCa8Bi6", "space_group": "R-3", "property": "electric field gradients and quadrupole couplings", "method": {"name": "r²SCAN+rVV10", "program": "dft", "known_error": "In our tests on 74 crystals, 83 quadrupole couplings of various elements lay typically 10% from the measured ones, and within 25% four times in five, though small ones can be far off."}, "notes": ["The gradients are for atoms at rest. Vzz is the tensor's principal value of largest size. A coupling is the size of eQVzz/h, for the isotope's tabulated quadrupole moment Q (Stone, IAEA, INDC(NDS)-0833, 2021, and for Bi arXiv:2503.19488). A site's number counts its element's sites in the structure's order. The gradients are calculated with harder PAW data than usual, which can change the gradients at elements other than Bi by about a tenth.", "Spin–orbit coupling is left out, which can move the gradients at and beside Bi. In our tests it moved some heavy elements' by next to nothing, and Bi's in Bi₂Se₃ by over half.", "The remaining notes are on the crystal's structure and ground state.", "Without spin–orbit coupling, the gap in r²SCAN+rVV10 of a compound of Pb, Bi or Po can be far wider than the real one, as it is in PbTe and Bi₂Te₃.", "With spin–orbit coupling a gap in r²SCAN+rVV10 is usually too narrow, so it needn't be nearer the real one than the gap without."], "caution": "Some of these results are doubtful; see the notes after them.", "structure": {"cell": {"a": 8.983, "c": 23.158}, "sites": [["Sr", "3a", 0, 0, 0], ["Ca", "6c", 0, 0, 0.3331], ["Ca", "18f", 0.0012, 0.3319, 0.1153], ["Bi", "18f", 0.0009, 0.3382, 0.9248]], "relaxed_in": "r²SCAN+rVV10", "starting_structure": "a calculated one from the Open Quantum Materials Database"}, "values": {"sites": {"Sr": {"Vzz_1e21_V_per_m2": 1.03, "asymmetry": 0.0, "isotope": "87Sr", "quadrupole_coupling_size_MHz": 7.58, "highest_NQR_line_MHz": 1.26}, "Ca1": {"Vzz_1e21_V_per_m2": 0.28, "asymmetry": 0.0, "isotope": "43Ca", "quadrupole_coupling_size_MHz": 0.278, "highest_NQR_line_MHz": 0.06}, "Ca2": {"Vzz_1e21_V_per_m2": 0.75, "asymmetry": 0.19, "isotope": "43Ca", "quadrupole_coupling_size_MHz": 0.743, "highest_NQR_line_MHz": 0.159}, "Bi": {"Vzz_1e21_V_per_m2": 7.12, "asymmetry": 0.85, "Vzz_axis": "at 88° to its shortest bond (to Ca)", "isotope": "209Bi", "quadrupole_coupling_size_MHz": 72.7, "highest_NQR_line_MHz": 11.4}}}, "ground_state": {"method": "r²SCAN+rVV10", "program": "dft", "energy_above_hull_meV_per_atom": 22, "magnetic_order": "none"}, "notes_on_the_results": {"notes": ["By Löwdin's projections, Bi's p orbital along the axis of Vzz holds 1.42 electrons, and the two across it 1.44 each on average. These counts move charge from anions to cations, so they compare only between sites with like neighbours, and to about 0.03 electron. In our tests an imbalance of under 0.2 electron followed the gradient poorly.", "Where the asymmetry is near 1, Vzz's sign and axis say little."]}, "run_times": {"this_property": ["r²SCAN+rVV10 single point with electric field gradients (15 atoms, 98 k-points, 800 eV cutoff): 27 s on 16 vCPUs (AMD EPYC).", "r²SCAN+rVV10 single point (15 atoms, 98 k-points): 20 s on 16 vCPUs (AMD EPYC).", "Together these used 13 vCPU-minutes."]}}